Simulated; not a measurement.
{"material": "amorphous Al₀.₇Nb₀.₃O₁.₈ on monolayer WS₂", "family": "amorphous insulators on monolayer channels", "design": {"channel": "WS2", "host": "Al", "guest": "Nb", "share": 0.3, "nitrogen": 0}, "what": "one periodic stack of amorphous Al₀.₇Nb₀.₃O₁.₈ and monolayer WS₂, with two interfaces", "formula": "Al31Nb13W12H8O83S24", "method": "A stack is periodic, with one perfect trigonal prismatic sheet of 12 formula units between the two faces of a film of the insulator. The film was melted and quenched alone by the learned potential PET-MAD, with every mass set to 25 u, and four hydrogens on each face, which extra anions balance (two H₂O in an oxide). Restraints kept it within 21 Å, the anions apart, and each hydrogen on an anion near its face. That potential, with D3's dispersion, laid the sheet on the film and set the stack's height. Then r²SCAN+rVV10 relaxed its atoms for up to about eight steps at Γ, and r²SCAN at one other k-point lined up the sheet and the film's middle by the potentials at their atoms. The insulator's edges are medians over 6 cells of the glass alone, which PET-MAD quenched and r²SCAN relaxed. They are from PBE0 with 1/ε∞ of exact exchange, in one snapshot of PET-MAD's zero-point and 300 K vibrations. The sheet is cut from the 2H crystal, as r²SCAN+rVV10 relaxes that. Its edges are the free sheet's in HSE06, each moved as spin–orbit coupling moves r²SCAN's. The code is our DFT code, but for the crystal, the spin–orbit shifts and the glass's ε∞, which are VASP's.", "check_against_measurements": {"summary": "This method failed its check, against 20 barriers for holes by photoemission on MoS₂ and WS₂ of one or more layers. A change of insulator was 1.31 eV off (root mean square), where 0.5 was allowed and predicting no change gives 1.28. The values were 1.0 eV off, and the worst, one each of TiO₂ and ZnO, 2.5 eV. Three changes of channel on silica were 0.95 eV off, against 0.57. Six conduction edges by internal photoemission were from 0.4 eV too low to 1.4 eV too high. These figures are from before hydrogen was tethered to the anions in the melt. The channel's gap, which the barrier for electrons subtracts, is unchecked, as are the density, the permittivity and the bonds.", "properties": {}}, "caveats": ["The barriers rest on the dipoles of the film's faces, which the potential and the assumed amount of hydrogen set, and the standard errors leave that out. The potential feels no long-range field, and nothing keeps a film unpolarised. So a stack's barriers are for the film's middle, between faces whose own can differ by 2 eV. An insulator that is grown on a sheet may meet it quite differently, and its screening of the sheet's gap isn't included.", "A stack has a gap if r²SCAN gives it over 0.3 eV at its one k-point. The others are averaged in, and the mean is unsound if they are the majority.", "By our own rule, a cell is partly crystallised if its cations' strongest Bragg peak is over half a perfect crystal's. Glassy ones have 0.15 to 0.4 of it, and some lie between.", "The hybrid's gaps of these glasses can miss those of real films by about 2 eV either way. Silica's is 9.9 eV against a measured 8.9 (Afanas'ev and Stesmans, 2000).", "The quick quench leaves defects in some films, such as molecules of water, or silicon with under four anions."], "against_photoemission": "This very pair wasn't compared. In the check's Al₂O₃ on monolayer WS₂, the barrier for holes is 0.32 eV above one group's measured value. This design may miss by another amount.", "this_stack": {"electron_barrier_ev": 0.873, "hole_barrier_ev": 3.03, "r2scan_gap_at_one_k_point_ev": 2.01}, "mean_of_all_stacks": {"electron_barrier_ev": 0.764, "hole_barrier_ev": 3.139, "percent_with_a_gap": 100.0}, "partly_crystallised": false, "strongest_bragg_peak_of_the_cations": 0.183, "closest_pair_across_without_hydrogen": {"atoms": "S–Al", "angstrom": 2.47}, "hydrogens_on_no_anion": 0, "quench_ps": 14.4, "structure_from_learned_potential": {"lattice_angstrom": [[10.97, 0.0, 0.0], [-5.485, 9.5, 0.0], [0.0, 0.0, 25.788]], "sites_fractional": [["W", 0.178, 0.6882, 0.0592], ["S", 0.8458, 0.3558, 0.9985], ["S", 0.8444, 0.3549, 0.1196], ["W", 0.3446, 0.0209, 0.0588], ["S", 0.0109, 0.6884, 0.9993], ["S", 0.0114, 0.6882, 0.12], ["W", 0.1779, 0.1876, 0.0592], ["S", 0.8449, 0.8548, 0.9985], ["S", 0.844, 0.8549, 0.1197], ["W", 0.3451, 0.5223, 0.0592], ["S", 0.0121, 0.1887, 0.9987], ["S", 0.0121, 0.1882, 0.1198], ["W", 0.5119, 0.8558, 0.0585], ["S", 0.1784, 0.5221, 0.9988], ["S", 0.179, 0.5223, 0.1199], ["W", 0.5121, 0.3551, 0.0587], ["S", 0.1779, 0.0209, 0.9985], ["S", 0.179, 0.022, 0.1197], ["W", 0.678, 0.6888, 0.059], ["S", 0.3446, 0.355, 0.9986], ["S", 0.3457, 0.3552, 0.1191], ["W", 0.8448, 0.0218, 0.059], ["S", 0.5113, 0.688, 0.9982], ["S", 0.5115, 0.6898, 0.119], ["W", 0.6786, 0.1879, 0.0586], ["S", 0.3444, 0.8547, 0.9987], ["S", 0.345, 0.855, 0.1194], ["W", 0.8448, 0.5217, 0.0592], ["S", 0.5113, 0.188, 0.9981], ["S", 0.511, 0.1877, 0.1184], ["W", 0.0112, 0.855, 0.0594], ["S", 0.6787, 0.5222, 0.9984], ["S", 0.6781, 0.5221, 0.1192], ["W", 0.0118, 0.355, 0.0593], ["S", 0.6788, 0.0218, 0.9979], ["S", 0.6779, 0.0218, 0.1194], ["Al", 0.5416, 0.3607, 0.3529], ["O", 0.5692, 0.2663, 0.6214], ["O", 0.6407, 0.6024, 0.6153], ["Nb", 0.1364, 0.1986, 0.4695], ["O", 0.6846, 0.3295, 0.3312], ["O", 0.9119, 0.7517, 0.4284], ["O", 0.0028, 0.1959, 0.8172], ["O", 0.1193, 0.9738, 0.2884], ["Al", 0.6782, 0.7168, 0.7898], ["Al", 0.6005, 0.7549, 0.4905], ["O", 0.57, 0.0362, 0.5781], ["Al", 0.7432, 0.7032, 0.6704], ["O", 0.9206, 0.6097, 0.6063], ["O", 0.761, 0.8964, 0.803], ["O", 0.0904, 0.3029, 0.5271], ["Al", 0.8134, 0.8494, 0.4208], ["O", 0.3279, 0.6584, 0.7363], ["Nb", 0.6227, 0.3606, 0.6946], ["O", 0.7704, 0.1467, 0.7448], ["O", 0.0481, 0.5541, 0.5397], ["O", 0.2039, 0.6, 0.8238], ["Al", 0.9536, 0.9809, 0.6724], ["Al", 0.4597, 0.243, 0.5676], ["Al", 0.3816, 0.7073, 0.81], ["O", 0.0437, 0.8188, 0.5338], ["O", 0.676, 0.2134, 0.4328], ["O", 0.8534, 0.0533, 0.5562], ["Nb", 0.0066, 0.6842, 0.6734], ["O", 0.517, 0.547, 0.2117], ["Nb", 0.1586, 0.5162, 0.397], ["Al", 0.0676, 0.518, 0.7811], ["Nb", 0.6958, 0.9507, 0.5927], ["Al", 0.8867, 0.729, 0.4968], ["O", 0.4, 0.0609, 0.8281], ["Nb", 0.4214, 0.5457, 0.7263], ["O", 0.2422, 0.8787, 0.7324], ["O", 0.063, 0.2984, 0.4266], ["O", 0.4763, 0.8896, 0.7771], ["Al", 0.0334, 0.173, 0.5774], ["O", 0.8507, 0.4612, 0.4153], ["O", 0.5452, 0.3141, 0.5072], ["Al", 0.3733, 0.8322, 0.7195], ["O", 0.7734, 0.6409, 0.8075], ["Nb", 0.9618, 0.1605, 0.3715], ["O", 0.9139, 0.4677, 0.8225], ["O", 0.5692, 0.7349, 0.3055], ["O", 0.1401, 0.6282, 0.6558], ["O", 0.6335, 0.692, 0.7224], ["O", 0.6854, 0.367, 0.761], ["O", 0.1882, 0.1105, 0.7708], ["O", 0.061, 0.0701, 0.4168], ["O", 0.5922, 0.4265, 0.4175], ["Al", 0.6171, 0.6511, 0.2629], ["Al", 0.3031, 0.6727, 0.6232], ["Al", 0.4892, 0.4178, 0.4714], ["Al", 0.2272, 0.1634, 0.2995], ["O", 0.8009, 0.5419, 0.506], ["Nb", 0.644, 0.0226, 0.4246], ["O", 0.7817, 0.5642, 0.6907], ["O", 0.8674, 0.9119, 0.3526], ["O", 0.3182, 0.3112, 0.4533], ["O", 0.2884, 0.5486, 0.5736], ["Al", 0.4579, 0.3795, 0.2336], ["O", 0.5811, 0.9101, 0.4827], ["O", 0.7431, 0.0971, 0.6451], ["O", 0.9947, 0.6097, 0.7454], ["O", 0.4318, 0.8217, 0.8698], ["O", 0.6174, 0.7408, 0.4176], ["Al", 0.9482, 0.6369, 0.3929], ["Al", 0.1147, 0.2221, 0.7631], ["Al", 0.8052, 0.3128, 0.3722], ["O", 0.0666, 0.0586, 0.6202], ["O", 0.0174, 0.2759, 0.6292], ["O", 0.8013, 0.7666, 0.2496], ["Al", 0.3913, 0.9445, 0.5966], ["Al", 0.8248, 0.5343, 0.7802], ["Al", 0.6941, 0.2098, 0.608], ["O", 0.4595, 0.1635, 0.7171], ["O", 0.1714, 0.7187, 0.9034], ["O", 0.9827, 0.1166, 0.7152], ["O", 0.5112, 0.9009, 0.3789], ["O", 0.5765, 0.3092, 0.2259], ["O", 0.2723, 0.3812, 0.7507], ["Al", 0.1579, 0.4858, 0.5259], ["O", 0.4054, 0.5954, 0.6536], ["O", 0.1187, 0.0929, 0.5299], ["Nb", 0.9099, 0.2585, 0.6872], ["O", 0.5683, 0.7686, 0.564], ["O", 0.7772, 0.8787, 0.6443], ["O", 0.0836, 0.1883, 0.3191], ["O", 0.9889, 0.3718, 0.3546], ["O", 0.7836, 0.8089, 0.4935], ["O", 0.1326, 0.8483, 0.6255], ["O", 0.5111, 0.5663, 0.5056], ["Al", 0.7128, 0.418, 0.2715], ["O", 0.3307, 0.5875, 0.3663], ["O", 0.413, 0.8545, 0.6534], ["O", 0.2242, 0.546, 0.4646], ["O", 0.397, 0.0381, 0.2294], ["O", 0.0367, 0.3804, 0.7379], ["O", 0.3722, 0.2337, 0.3411], ["Nb", 0.9336, 0.8366, 0.3019], ["Al", 0.1026, 0.7202, 0.5712], ["O", 0.7993, 0.3396, 0.6649], ["O", 0.9357, 0.8184, 0.6908], ["Nb", 0.8105, 0.083, 0.8041], ["O", 0.6843, 0.0925, 0.851], ["O", 0.117, 0.6588, 0.3921], ["Al", 0.1361, 0.9781, 0.5771], ["O", 0.4969, 0.4251, 0.6975], ["O", 0.2852, 0.7788, 0.5692], ["Al", 0.8693, 0.4816, 0.5559], ["O", 0.4898, 0.6298, 0.8014], ["O", 0.8706, 0.5038, 0.2409], ["O", 0.2931, 0.2416, 0.24], ["O", 0.3301, 0.0611, 0.5751], ["O", 0.7818, 0.3049, 0.5538], ["O", 0.8194, 0.0209, 0.43], ["O", 0.9124, 0.6727, 0.3303], ["O", 0.5966, 0.4839, 0.2955], ["Nb", 0.4706, 0.5472, 0.5844], ["Al", 0.7029, 0.3809, 0.4618], ["Nb", 0.3204, 0.0578, 0.7636], ["O", 0.3891, 0.354, 0.5783], ["Al", 0.5066, 0.9863, 0.8361], ["O", 0.7776, 0.1374, 0.3569], ["Al", 0.5058, 0.7364, 0.3646], ["H", 0.523, 0.2043, 0.2282], ["H", 0.8744, 0.4708, 0.2067], ["H", 0.3794, 0.9909, 0.2624], ["H", 0.3197, 0.0566, 0.2251], ["H", 0.118, 0.7651, 0.8978], ["H", 0.161, 0.6608, 0.8719], ["H", 0.8731, 0.4006, 0.8501], ["H", 0.3481, 0.7948, 0.8919]]}, "structure_after_r2scan": {"lattice_angstrom": [[10.97, 0.0, 0.0], [-5.485, 9.5, 0.0], [0.0, 0.0, 25.788]], "sites_fractional": [["W", 0.1954, 0.6926, 0.0597], ["S", 0.8641, 0.3606, 0.9985], ["S", 0.8623, 0.3579, 0.1198], ["W", 0.3619, 0.0257, 0.0591], ["S", 0.0276, 0.6931, 1.0], ["S", 0.0291, 0.6923, 0.1212], ["W", 0.1949, 0.1912, 0.06], ["S", 0.863, 0.8595, 0.999], ["S", 0.8614, 0.8597, 0.1207], ["W", 0.3637, 0.5284, 0.0598], ["S", 0.0301, 0.1928, 0.9987], ["S", 0.0291, 0.1927, 0.1207], ["W", 0.5295, 0.8602, 0.0587], ["S", 0.1967, 0.527, 0.9986], ["S", 0.1963, 0.5266, 0.1207], ["W", 0.5318, 0.3595, 0.059], ["S", 0.1941, 0.0252, 0.9989], ["S", 0.1965, 0.0258, 0.121], ["W", 0.6955, 0.6929, 0.0596], ["S", 0.3626, 0.3595, 0.9995], ["S", 0.3654, 0.3596, 0.1195], ["W", 0.8628, 0.0266, 0.0594], ["S", 0.5294, 0.6927, 0.9982], ["S", 0.5301, 0.6963, 0.1199], ["W", 0.6961, 0.1921, 0.0585], ["S", 0.3614, 0.859, 0.9985], ["S", 0.363, 0.8598, 0.1201], ["W", 0.8624, 0.5262, 0.0599], ["S", 0.529, 0.1921, 0.9978], ["S", 0.53, 0.1909, 0.1191], ["W", 0.0287, 0.8594, 0.0605], ["S", 0.6971, 0.5269, 0.9985], ["S", 0.6968, 0.5267, 0.1205], ["W", 0.0306, 0.3596, 0.0595], ["S", 0.6969, 0.026, 0.9978], ["S", 0.6955, 0.0263, 0.1199], ["Al", 0.5358, 0.3716, 0.3506], ["O", 0.5647, 0.2649, 0.6213], ["O", 0.6339, 0.6006, 0.6145], ["Nb", 0.126, 0.1916, 0.4695], ["O", 0.6602, 0.3136, 0.3276], ["O", 0.9067, 0.7509, 0.4268], ["O", 0.003, 0.1959, 0.8174], ["O", 0.1253, 0.9906, 0.281], ["Al", 0.6753, 0.7144, 0.7903], ["Al", 0.5969, 0.7539, 0.4895], ["O", 0.5652, 0.0339, 0.5789], ["Al", 0.7367, 0.6996, 0.6694], ["O", 0.9153, 0.6034, 0.604], ["O", 0.7601, 0.8945, 0.8025], ["O", 0.0818, 0.2977, 0.5273], ["Al", 0.812, 0.8526, 0.4197], ["O", 0.3276, 0.6583, 0.7363], ["Nb", 0.6195, 0.3583, 0.6949], ["O", 0.767, 0.1418, 0.7455], ["O", 0.0443, 0.5508, 0.5377], ["O", 0.2018, 0.5996, 0.8229], ["Al", 0.9477, 0.9759, 0.6733], ["Al", 0.455, 0.2405, 0.5671], ["Al", 0.38, 0.7055, 0.8099], ["O", 0.0386, 0.8157, 0.533], ["O", 0.6719, 0.2152, 0.4322], ["O", 0.8494, 0.0493, 0.5567], ["Nb", 0.9955, 0.6755, 0.6722], ["O", 0.5192, 0.5561, 0.2152], ["Nb", 0.1537, 0.51, 0.3974], ["Al", 0.0649, 0.5191, 0.7806], ["Nb", 0.6907, 0.9479, 0.5925], ["Al", 0.8827, 0.7264, 0.4948], ["O", 0.4008, 0.0595, 0.8293], ["Nb", 0.4183, 0.5426, 0.7262], ["O", 0.2433, 0.8766, 0.7345], ["O", 0.0577, 0.2949, 0.4264], ["O", 0.4779, 0.8892, 0.7776], ["Al", 0.03, 0.169, 0.5779], ["O", 0.8341, 0.4634, 0.4076], ["O", 0.5413, 0.3132, 0.5069], ["Al", 0.3752, 0.8328, 0.7201], ["O", 0.7684, 0.6372, 0.8098], ["Nb", 0.9503, 0.1574, 0.3711], ["O", 0.9142, 0.4634, 0.8243], ["O", 0.5667, 0.7436, 0.305], ["O", 0.1314, 0.6212, 0.6563], ["O", 0.6304, 0.6867, 0.7228], ["O", 0.6831, 0.37, 0.7616], ["O", 0.1892, 0.1077, 0.7713], ["O", 0.05, 0.0606, 0.4181], ["O", 0.5787, 0.4237, 0.4172], ["Al", 0.6199, 0.6536, 0.2671], ["Al", 0.2954, 0.6683, 0.6242], ["Al", 0.4788, 0.4125, 0.4719], ["Al", 0.2208, 0.18, 0.2933], ["O", 0.799, 0.5379, 0.5029], ["Nb", 0.6368, 0.0226, 0.4247], ["O", 0.7751, 0.5586, 0.6859], ["O", 0.8658, 0.9187, 0.3521], ["O", 0.3087, 0.3013, 0.4542], ["O", 0.2807, 0.5442, 0.5745], ["Al", 0.4225, 0.379, 0.2131], ["O", 0.5785, 0.9099, 0.4833], ["O", 0.7396, 0.0935, 0.6453], ["O", 0.9842, 0.6054, 0.7459], ["O", 0.4296, 0.8176, 0.8697], ["O", 0.6146, 0.7436, 0.4169], ["Al", 0.9463, 0.6406, 0.3894], ["Al", 0.1139, 0.2163, 0.764], ["Al", 0.7908, 0.3097, 0.3676], ["O", 0.0604, 0.0523, 0.6211], ["O", 0.014, 0.2703, 0.6302], ["O", 0.8036, 0.776, 0.2503], ["Al", 0.3868, 0.9411, 0.5967], ["Al", 0.8217, 0.5295, 0.7852], ["Al", 0.69, 0.2074, 0.6095], ["O", 0.4628, 0.1601, 0.718], ["O", 0.1672, 0.7234, 0.9007], ["O", 0.9795, 0.1123, 0.7165], ["O", 0.5024, 0.8993, 0.3801], ["O", 0.5418, 0.3127, 0.2265], ["O", 0.2663, 0.3792, 0.7503], ["Al", 0.1532, 0.4806, 0.5254], ["O", 0.4015, 0.5934, 0.6538], ["O", 0.1134, 0.0903, 0.5312], ["Nb", 0.9065, 0.2543, 0.688], ["O", 0.5622, 0.7656, 0.5638], ["O", 0.7717, 0.8754, 0.6448], ["O", 0.0721, 0.188, 0.319], ["O", 0.9776, 0.3666, 0.3557], ["O", 0.7796, 0.8065, 0.4931], ["O", 0.1227, 0.8408, 0.6254], ["O", 0.5044, 0.5642, 0.505], ["Al", 0.6895, 0.4143, 0.2694], ["O", 0.3258, 0.586, 0.366], ["O", 0.4079, 0.8513, 0.6536], ["O", 0.2239, 0.5394, 0.4647], ["O", 0.3872, 0.0399, 0.2357], ["O", 0.0301, 0.3826, 0.7369], ["O", 0.3648, 0.2561, 0.3347], ["Nb", 0.9417, 0.8543, 0.2996], ["Al", 0.0966, 0.7155, 0.5701], ["O", 0.7921, 0.3331, 0.6667], ["O", 0.9284, 0.8123, 0.6913], ["Nb", 0.8103, 0.0818, 0.8049], ["O", 0.6848, 0.0887, 0.8521], ["O", 0.1097, 0.6505, 0.3963], ["Al", 0.1299, 0.9735, 0.5774], ["O", 0.4913, 0.4216, 0.6972], ["O", 0.2792, 0.775, 0.5699], ["Al", 0.8645, 0.476, 0.5534], ["O", 0.4867, 0.6261, 0.8013], ["O", 0.8512, 0.4851, 0.2426], ["O", 0.2613, 0.257, 0.2329], ["O", 0.3246, 0.0575, 0.5759], ["O", 0.7819, 0.3002, 0.5559], ["O", 0.8132, 0.0222, 0.4306], ["O", 0.9433, 0.7017, 0.3273], ["O", 0.6268, 0.515, 0.3041], ["Nb", 0.464, 0.545, 0.5834], ["Al", 0.6953, 0.3835, 0.4571], ["Nb", 0.3225, 0.0558, 0.7647], ["O", 0.3836, 0.3513, 0.5772], ["Al", 0.507, 0.984, 0.8373], ["O", 0.7655, 0.1327, 0.3562], ["Al", 0.5006, 0.7371, 0.3643], ["H", 0.4882, 0.2074, 0.2311], ["H", 0.8735, 0.4514, 0.2119], ["H", 0.41, 0.9923, 0.2622], ["H", 0.2899, 0.0147, 0.2425], ["H", 0.1249, 0.7787, 0.8908], ["H", 0.1599, 0.6639, 0.8701], ["H", 0.9057, 0.4363, 0.86], ["H", 0.3461, 0.792, 0.8916]]}, "definitions": "The barrier for holes is the channel's valence edge less the insulator's, and that for electrons is the insulator's conduction edge less the channel's. By our own rule, the glass's valence edge passes over one filled level for every 20 anions, which in oxides usually puts it 0.2 to 0.7 eV under the highest, and with nitrogen can put it further. Its conduction edge passes over up to as many empty levels that are spread over fewer than ten atoms.", "run_times": ["r²SCAN and HSE06 on the channel in our DFT code, 2 runs (3 to 12 atoms): 22 to 28 s each on 16 vCPUs (AMD EPYC, Intel Xeon).", "melt, quench and vibrations of the glass with PET-MAD, 6 runs (112 atoms): 2,189 to 4,916 s each on 4 vCPUs (AMD EPYC).", "r²SCAN relaxation of the glass in our DFT code, 6 runs (112 atoms): 214 to 673 s each on 16 vCPUs (AMD EPYC, Intel Xeon).", "levels of the glass in our DFT code, once with HSE06 and twice with dielectric-dependent PBE0, 6 runs (112 atoms): 176 to 560 s each on 16 vCPUs (AMD EPYC, Intel Xeon).", "melt and quench of the film with PET-MAD, 16 runs (135 atoms): 810 to 2,739 s each on 4 vCPUs (AMD EPYC, Intel Xeon).", "relaxation of the sheet on the film with PET-MAD and D3, 16 runs (171 atoms): 274 to 690 s each on 4 vCPUs (AMD EPYC, Intel Xeon).", "r²SCAN+rVV10 relaxation of the stack in our DFT code, 16 runs (171 atoms): 51 to 318 s each on 16 vCPUs (AMD EPYC, Intel Xeon)."]}